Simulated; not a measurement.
{"formula": "SmCu2In", "space_group": "Fm-3m", "property": "optical response and colour of a metal", "method": {"name": "r²SCAN", "program": "our DFT code", "known_error": "In our tests on 21 metals, its reflectance near 633 nm missed the measured one by 4 percentage points in the median, but by 19 to 28 in copper, TiN and AuAl₂, and in an earlier test by 38 in VN."}, "notes": ["The spectrum is that of independent particles, without local fields or spin–orbit coupling. The free electrons' damping isn't calculated, but taken as 0.1 eV. The transitions between bands are smeared by 0.1 eV, and their lifetimes, which would smooth peaks and dips, are left out.", "A reflectance is a flat surface's at normal incidence, and the colour is that of its mirror reflection in daylight. They and ε are means over polarisations. The film is free-standing and has that mean ε, and the sunlight is AM1.5G. The sphere is far smaller than the wavelength, and a value for a range is a mean over photon energy. The dip is the lowest clear local minimum from 390 to 750 nm, and its place is only rough.", "r²SCAN puts the filled d bands of Cu too high, so any transitions from them begin too low, in a true metal by some tenths of an eV. The 4f electrons of Sm are held in the core, so every transition from or to them is missing.", "The lowest plasmon is taken as the first energy at which ε₁ rises through zero with an ε₂ under 2, or under 5 if that zero is sharp. The strongest peak of energy loss can lie far higher. Over 8 eV ε₁ often grazes zero, so the plasmon can be many eV wide, and another zero could have counted. Its energy hasn't been tested against measurement.", "The remaining notes are on the crystal's structure and ground state.", "Sm is calculated as trivalent, with its 4f electrons held in the core, so their moment and levels are left out. Its PAW file is pslibrary's, regenerated with an added f projector that was set by agreement with VASP."], "values": {"unscreened_plasma_energy_of_free_electrons_eV": 4.66, "lowest_plasmon_eV": 12.61, "interband_onset_eV": null, "reflectance_percent": {"450 nm": 44, "550 nm": 53, "633 nm": 47, "650 nm": 45}, "permittivity_at_633_nm": {"ε1": 6.0, "ε2": 17}, "dip_in_reflectance": {"wavelength_nm": 660, "reflectance_percent": 45}, "interband_ε2": {"0.5 eV": 22, "0.75 eV": 32, "1 eV": 26, "1.25 eV": 20, "1.5 eV": 17, "2 eV": 18, "3 eV": 13, "5 eV": 9.4}, "colour_CIELAB": {"L*": 77, "a*": -6, "b*": 6, "C*": 9}, "sunlight_absorbed_by_an_opaque_piece_percent": 46, "daylight_through_a_10_nm_film_percent": 24, "absorption_of_a_small_sphere_in_water_um2_per_um3": {"400 to 700 nm": 16, "700 to 1350 nm": 7.2}, "mean_interband_ε2_from_800_to_2500_nm": 24}, "structure": {"cell": {"a": 6.669}, "sites": [["Sm", "4a", 0, 0, 0], ["Cu", "8c", 0.25, 0.25, 0.25], ["In", "4b", 0.5, 0.5, 0.5]], "relaxed_in": "r²SCAN", "starting_structure": "a measured one from the Crystallography Open Database"}, "ground_state": {"method": "r²SCAN", "program": "our DFT code", "energy_above_hull_meV_per_atom": 24, "magnetic_order_without_4f_moments": "none"}, "notes_on_the_results": {"notes": ["The mean ε₁ first rises through zero at 1.56 eV, but with an ε₂ of 17 that is too damped to count as a plasmon. The lowest zero that is sharp, or has little loss, is the plasmon at 12.61 eV.", "Up to 8 eV, the mean ε₂ of the transitions between bands has local peaks of 32 at 0.8 eV and 20 at 2.2 eV. It is already over 1 at 0.3 eV, the lowest energy that is looked at, so no onset is given. A clear window, in which it stays under 1 just above the plasmon, is looked for only where the plasmon lies under 5 eV.", "The absorption of a small sphere of it in water has no strong, clear peak between 0.5 and 5 eV, but rises to 56 μm² per μm³ by 5 eV. The sphere's plasmon needs ε₁ near −3.5 and a small ε₂."]}, "run_times": {"this_property": ["Our DFT code, r²SCAN single point with independent-particle optics (4 atoms, 9×9×9 k-mesh, 28 empty bands): 2.8 min on 4 vCPUs (Intel Xeon)."]}}